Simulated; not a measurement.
{"formula": "MgFe(SeO4)2", "space_group": "I-4m2", "property": "refractive index and optical absorption", "method": {"name": "r²SCAN+U by independent particles, moved to HSE06's gap, without excitons, local fields, phonons or spin–orbit coupling", "program": "dft", "known_error": "We have no test on magnets, and in our tests on 54 other crystals with direct gaps over 1.2 eV, it missed the refractive index measured below the gap by 3% on average."}, "notes": ["In a magnet one shift for all transitions is crude, and those within an ion's own shell, which colour many such crystals, are missing.", "The onsets share the error of HSE06's gap. In our tests on 44 magnetic insulators of 3d metals, HSE06 missed the measured gap, mostly an edge of absorption, by 0.7 eV on average, and was usually too wide.", "The remaining notes are on the crystal's structure and ground state.", "In our tests on oxides, the gap in r²SCAN with a U missed measured ones by 0.5 eV on average, and was about as often too wide as too narrow.", "r²SCAN+U can choose the wrong magnetic order, or give one to a crystal that really has none."], "caution": "Some of these results are doubtful; see the notes after them.", "structure": {"cell": {"a": 6.816, "c": 6.03}, "sites": [["Mg", "2a", 0, 0, 0], ["Fe", "2c", 0, 0.5, 0.25], ["Se", "2b", 0, 0, 0.5], ["Se", "2d", 0, 0.5, 0.75], ["O", "8i", 0.1837, 0, 0.677], ["O", "8i", 0.3149, 0, 0.0749]], "relaxed_in": "r²SCAN+U (U = 2.5 eV on Fe)", "starting_structure": "a calculated one from the Alexandria database"}, "values": {"refractive_index_at_long_wavelengths": 1.84, "electronic_permittivity": 3.4, "refractive_index_at_589_nm": 1.87, "refractive_index_at_589_nm_by_polarisation": {"across c": 1.83, "along c": 1.97}, "birefringence_at_long_wavelengths": 0.131, "birefringence_at_589_nm": 0.138, "abbe_number": null, "onset_of_direct_absorption_at_1_per_μm_eV": 4.83, "onset_above_band_gap_eV": 2.32, "onset_of_direct_absorption_at_10_per_μm_eV": 5.53, "direct_absorption_at_589_nm_per_μm": 0, "efficiency_of_an_ideal_solar_cell_0.5_μm_thick_by_direct_absorption_percent": 0.3}, "ground_state": {"method": "r²SCAN+U", "program": "dft", "energy_above_hull_meV_per_atom": 132, "magnetic_order": "antiferromagnetic"}, "notes_on_the_results": {"notes": ["Every transition is moved up by 0.69 eV, which makes the least direct gap 2.61 eV, as in HSE06. The band gap in HSE06 is 2.51 eV, and without phonons nothing is absorbed between the two.", "The transition across r²SCAN+U's least direct gap is forbidden or nearly so: its Kane energy 2|p|²/m is under 0.01 eV. The first transition at that point whose mean Kane energy is 1 eV or more lies 2.64 eV higher.", "Direct absorption that is under 1 per μm, but can still matter in a thick piece, begins at the least direct gap of 2.61 eV.", "Some polarisation reaches 1 per μm at 4.39 eV, but from 4.43 to 4.80 eV none does, and only at 4.88 eV do they all. By axis, it is first reached at 4.83 eV across c and 4.84 eV along c. In between, the strongest absorption falls back to 0.37 per μm, at 4.48 eV.", "Up to 10 eV, the mean ε₂, smoothed by 0.1 eV, has peaks of 3.2 at 6.8 eV and 3.9 at 9.5 eV.", "The mean index rises by 0.0230 from 656 to 486 nm, for an Abbe number of 37.9, which doesn't count, since the crystal absorbs at or near those wavelengths.", "Sunlight (AM1.5G) offers 6.0 mA/cm² above the band gap of 2.51 eV, of which a film 500 nm thick on a mirror, with no reflection at its front, absorbs 0.2 by direct transitions. With only the radiative loss of a perfect absorber with that gap, a film's efficiency would be 0.3%.", "A weaker band lies below the main absorption, and the onset at 1 per μm may be either's."]}, "run_times": {"this_property": ["HSE06 single point with band energies (24 atoms, 32 k-points, bands at 1 k-point, spin-polarised): 75 s on 16 vCPUs (AMD EPYC).", "r²SCAN+U single point with independent-particle optics (24 atoms, 128 k-points, 32-point k-mesh for the optics, 181 bands, k·p interpolation between the k-points, spin-polarised): 72 s on 16 vCPUs (AMD EPYC).", "r²SCAN+U single point with independent-particle optics (24 atoms, 128 k-points, 1 k-point for the optics, 43 empty bands, spin-polarised): 62 s on 16 vCPUs (AMD EPYC).", "Together these used 56 vCPU-minutes."]}}